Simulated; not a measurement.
{"formula": "BiZnFeO5", "space_group": "P2_1/c", "property": "electric field gradients and quadrupole couplings", "method": {"name": "r²SCAN+U (U = 2.5 eV on Fe)", "program": "dft", "known_error": "In our tests on 74 crystals, none a known magnet or with a U, 83 quadrupole couplings lay typically 10% from the measured ones, but small ones can be far off, and in four salts with nearly degenerate d orbitals Fe's Mössbauer splittings were mostly 1.6 to 3 times too large."}, "notes": ["The gradients are for atoms at rest. Vzz is the tensor's principal value of largest size. A coupling is the size of eQVzz/h, for the isotope's tabulated quadrupole moment Q (Stone, IAEA, INDC(NDS)-0833, 2021, and for Bi arXiv:2503.19488). A site's number counts its element's sites in the structure's order. The gradients are calculated with harder PAW data than usual, which can change the gradients at elements other than Bi by about a tenth.", "Spin–orbit coupling is left out, which can move the gradients at and beside Bi. In our tests it moved some heavy elements' by next to nothing, and Bi's in Bi₂Se₃ by over half.", "The gradients are those of the magnetic state, whose order, uneven filling of the orbitals or slight distortion can give a site a gradient or an asymmetry that the structure's symmetry forbids. Where it makes a site's atoms differ, the largest is given. An NQR line leaves out the hyperfine field of that order, which would split it.", "The remaining notes are on the crystal's structure and ground state.", "In our tests on oxides, the gap in r²SCAN with a U missed measured ones by 0.5 eV on average, and was about as often too wide as too narrow.", "r²SCAN+U can choose the wrong magnetic order, or give one to a crystal that really has none."], "caution": "Some of these results are doubtful; see the notes after them.", "structure": {"cell": {"a": 5.119, "b": 10.457, "c": 8.46, "beta": 102.77}, "sites": [["Bi", "4e", 0.0403, 0.0971, 0.1582], ["Zn", "4e", 0.4836, 0.1324, 0.8537], ["Fe", "4e", 0.1007, 0.6173, 0.9236], ["O", "4e", 0.1148, 0.5543, 0.1379], ["O", "4e", 0.2067, 0.2212, 0.6956], ["O", "4e", 0.2212, 0.0504, 0.9624], ["O", "4e", 0.2678, 0.7174, 0.4707], ["O", "4e", 0.3092, 0.5427, 0.782]], "relaxed_in": "r²SCAN+U (U = 2.5 eV on Fe)", "starting_structure": "a calculated one from the Materials Project"}, "values": {"sites": {"Bi": {"Vzz_1e21_V_per_m2": -14.3, "asymmetry": 0.4, "Vzz_axis": "at 39° to its shortest bond (to O)", "isotope": "209Bi", "quadrupole_coupling_size_MHz": 146, "highest_NQR_line_MHz": 24.1}, "Zn": {"Vzz_1e21_V_per_m2": 6.2, "asymmetry": 0.16, "isotope": "67Zn", "quadrupole_coupling_size_MHz": 18.3, "highest_NQR_line_MHz": 5.46}, "Fe": {"Vzz_1e21_V_per_m2": 5.8, "asymmetry": 0.15}, "O1": {"Vzz_1e21_V_per_m2": 9.09, "asymmetry": 0.42, "isotope": "17O", "quadrupole_coupling_size_MHz": 5.63, "highest_NQR_line_MHz": 1.63}, "O2": {"Vzz_1e21_V_per_m2": 10.5, "asymmetry": 0.82, "isotope": "17O", "quadrupole_coupling_size_MHz": 6.49, "highest_NQR_line_MHz": 1.77}, "O3": {"Vzz_1e21_V_per_m2": -10.7, "asymmetry": 0.45, "isotope": "17O", "quadrupole_coupling_size_MHz": 6.62, "highest_NQR_line_MHz": 1.91}, "O4": {"Vzz_1e21_V_per_m2": -8.01, "asymmetry": 0.94, "isotope": "17O", "quadrupole_coupling_size_MHz": 4.96, "highest_NQR_line_MHz": 1.32}, "O5": {"Vzz_1e21_V_per_m2": 8.14, "asymmetry": 0.95, "isotope": "17O", "quadrupole_coupling_size_MHz": 5.04, "highest_NQR_line_MHz": 1.34}}}, "ground_state": {"method": "r²SCAN+U", "program": "dft", "energy_above_hull_meV_per_atom": 97, "magnetic_order": "antiferromagnetic"}, "notes_on_the_results": {"notes": ["By Löwdin's projections, Bi's p orbital along the axis of Vzz holds 0.57 electrons, and the two across it 0.55 each on average. These counts move charge from anions to cations, so they compare only between sites with like neighbours, and to about 0.03 electron. In our tests an imbalance of under 0.2 electron followed the gradient poorly.", "Where the asymmetry is near 1, Vzz's sign and axis say little.", "The remaining notes are on the crystal's structure and ground state.", "The ground state's band edges weren't searched for again with spin–orbit coupling, so its gap with that may be too wide."]}, "run_times": {"this_property": ["r²SCAN+U single point with electric field gradients (32 atoms, 108 k-points, spin-polarised, 800 eV cutoff): 5.3 min on 16 vCPUs (Intel Xeon).", "r²SCAN+U single point (32 atoms, 108 k-points, spin-polarised): 1.8 min on 16 vCPUs (AMD EPYC).", "Together these used 1.9 vCPU-hours."]}}